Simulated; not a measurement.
{"material": "A monolayer of NbOCl₂, of NbOI₂'s type, at −4% biaxial strain", "method": "Plane-wave PAW DFT in VASP, with static nuclei and a dipole correction, for a free-standing layer. It's relaxed in r²SCAN+rVV10 at 700 eV and 8×6 k-points, and everything is relaxed again in each of r²SCAN, PBEsol and LDA. The strain is from each method's own relaxed lattice (positive is tensile), and is held. No larger cell was tried, so an antipolar or other form could lie lower. HSE06 gives single points on the r²SCAN+rVV10 structures, at 450 eV and 6×4 k-points. Levels are generalised Kohn–Sham ones, on the mesh and the lines of symmetry, or for HSE06 on its mesh and at the main method's edges and valleys. Spin–orbit coupling is left out unless it's named, and starts with spin were tried in r²SCAN+rVV10. The layer's type of structure is assumed, and it may never have been made in that form. The polar form is tested by shaking it and relaxing it again without symmetry, in one cell. A reversal is the same in every cell, on the polar form's lattice. Its path is a climbing-image elastic band without symmetry, by way of the lowest of several forms that lie midway between the polarities. Any other of those that lies under that band's top gets a band too, and the lowest top, to within 1%, is the barrier. It's tested for a lower way beside it, by its curvatures or, if it's a midway form, by a shake. HSE06's barrier is only the highest of its energies at the summits and wells of r²SCAN+rVV10's path, and not its own saddle's. Real layers switch by nuclei and moving walls, so the barrier gives no coercive field or Curie temperature. The FFT grids are set by hand, so that compared runs share them, and VASP warns wherever one is under its accurate size.", "definitions": "The layer has metal–oxygen chains along x, which halogens bridge along y, in a rectangular cell of 8 atoms. Its polar shift is the metals' along x, from midway between their oxygens. The pairing is the difference between the long and short metal–metal distances along y. The polarisation is the dipole per area, from Berry phases on the straight way from no shift, and the effective charge is a metal's share of that dipole over the shift.", "known_errors": ["Against measurements, r²SCAN+rVV10's mean absolute error, as a share of their mean, is 0.4% for lattice constants (16 values; 8% in changes between like cases, with 15 of 16 the right way; mark met); 21% for polar displacements in the types of NbOI₂ and CuInP₂S₆ (8 values, mostly too low; 33% in changes between like cases, with 5 of 5 the right way; mark missed); 5% for the metals' pairing in NbOI₂'s type (3 values, mostly too high; 16% in changes between like cases, with 3 of 3 the right way; mark met); and it's right on whether one cell is polar, antipolar or centred for 17 of 17 compounds (mark met). The marks are our own, and were set beforehand. Nearly all those measurements are of bulk crystals, and some at room temperature. They don't include the lattices of SnS, SnSe, GeS or GeSe, on which the methods differ far more.", "Polarisations and barriers weren't checked against measurements. In an early sample of these monolayers, r²SCAN+rVV10's barriers differ from the RPA's by 4.6% (4 cases, mostly above, and 8% at worst). A barrier depends steeply on the lattice. Repeats with other shakes and four times the search found no lower form, and moved the relaxed barriers by up to 0.2 meV a cell in SnS, GeSe and In₂Se₃, and 2.5 meV (0.9%) in CuInP₂S₆.", "In an early sample, Quantum ESPRESSO differs from VASP by 0.1% (2 cases, mostly below, and 0.8% at worst) in the polarisation, and 3.0% (2 cases, and 47% at worst) in the barrier. Each such percentage is the sum of the differences' sizes over the sum of the values'. A later case can differ by more than the sample's worst.", "Band edges and gaps weren't checked against measurements. These methods' gaps, HSE06's included, are usually under a free layer's quasiparticle gap."], "verdict": {"r²SCAN+rVV10": "It has no polar well along x. When shaken it falls by 8.8 meV a cell, to a form whose shift is 0.00 Å in size. So no barrier is given.", "r²SCAN": "It has no polar well along x. When shaken it falls by 6.5 meV a cell, to a form whose shift is 0.00 Å in size. So no barrier is given.", "PBEsol": "It has no polar well along x. When shaken it falls by 14.5 meV a cell, to a form whose shift is 0.00 Å in size. So no barrier is given.", "LDA": "It has no polar well along x. When shaken it falls by 26.7 meV a cell, to a form whose shift is 0.00 Å in size. So no barrier is given.", "methods_agree_on_whether_it_has_a_stable_polar_form": "yes"}, "form_relaxed_from_a_polar_start": {"r²SCAN+rVV10": {"lattice_A": [3.711, 6.413], "thickness_A": 3.95, "polar_shift_A": 0.0, "pairing_A": 0.698}, "r²SCAN": {"lattice_A": [3.726, 6.444], "thickness_A": 3.95, "polar_shift_A": 0.0, "pairing_A": 0.715}, "PBEsol": {"lattice_A": [3.714, 6.384], "thickness_A": 3.91, "polar_shift_A": 0.0, "pairing_A": 0.663}, "LDA": {"lattice_A": [3.668, 6.327], "thickness_A": 3.89, "polar_shift_A": 0.0, "pairing_A": 0.637}, "r²SCAN+rVV10_bonds_A": ["Nb: 2 O at 1.87, 2 Cl at 2.44, 2 Cl at 2.52"], "tension_along_x_and_y_N_per_m": {"r²SCAN+rVV10": [-7.07, -3.28], "r²SCAN": [-6.78, -3.29], "PBEsol": [-6.63, -2.95], "LDA": [-7.57, -2.9]}, "gap_eV": {"r²SCAN+rVV10": 1.063, "r²SCAN": 1.077, "PBEsol": 0.594, "PBEsol with spin–orbit coupling": 0.592, "LDA": 0.519, "HSE06": 1.83}, "valence_and_conduction_edges_against_the_vacuum_above_eV": {"r²SCAN+rVV10": [-6.305, -5.241], "r²SCAN": [-6.31, -5.233], "PBEsol": [-5.884, -5.29], "PBEsol with spin–orbit coupling": [-5.884, -5.292], "LDA": [-6.049, -5.531], "HSE06": [-6.758, -4.928]}, "their_places": {"r²SCAN+rVV10": ["S", "Γ"], "PBEsol with spin–orbit coupling": ["S", "Γ"], "HSE06": ["S", "Γ"]}}, "other_forms'_energies_on_that_lattice_meV_per_cell": {"with no polar shift": {"r²SCAN+rVV10": 0.0, "r²SCAN": 0.0, "PBEsol": 0.0, "LDA": 0.0}, "with the cell's two metals shifted opposite ways": {"r²SCAN+rVV10": "relaxes to no shift", "r²SCAN": "relaxes to no shift", "PBEsol": "relaxes to no shift", "LDA": "relaxes to no shift"}}, "r²SCAN+rVV10_structure_relaxed_from_a_polar_start": {"cell_A": [[3.711, 0.0, 0.0], [0.0, 6.413, 0.0], [0.0, 0.0, 18.0]], "fractional_positions": {"Nb": "0.0127 0.7772 0.5000; 0.0127 0.2228 0.5000", "O": "0.5127 0.7420 0.5000; 0.5127 0.2580 0.5000", "Cl": "0.0127 0.0000 0.6096; 0.0127 0.0000 0.3904; 0.0127 0.5000 0.5996; 0.0127 0.5000 0.4004"}}, "run_times": ["r²SCAN+rVV10 relaxation in VASP, 5 runs (8 atoms): 305 to 2,087 s each on 16 vCPUs (AMD EPYC).", "r²SCAN+rVV10 single point and bands in VASP (8 atoms): 315 s on 32 vCPUs (AMD EPYC).", "r²SCAN+rVV10 relaxation in VASP, 2 runs (8 atoms): 829 to 1,019 s each on 32 vCPUs (AMD EPYC).", "r²SCAN relaxation in VASP, 4 runs (8 atoms): 262 to 1,906 s each on 16 vCPUs (AMD EPYC, Intel Xeon).", "r²SCAN single point and bands in VASP (8 atoms): 467 s on 32 vCPUs (AMD EPYC).", "r²SCAN relaxation in VASP, 2 runs (8 atoms): 894 to 949 s each on 32 vCPUs (AMD EPYC, Intel Xeon).", "PBEsol relaxation in VASP, 5 runs (8 atoms): 145 to 1,219 s each on 16 vCPUs (AMD EPYC).", "PBEsol single point and bands in VASP (8 atoms): 412 s on 16 vCPUs (AMD EPYC).", "PBEsol single point and bands with spin–orbit coupling in VASP (8 atoms): 1,758 s on 32 vCPUs (Intel Xeon).", "LDA relaxation in VASP, 5 runs (8 atoms): 165 to 1,222 s each on 16 vCPUs (AMD EPYC, Intel Xeon).", "LDA single point and bands in VASP (8 atoms): 298 s on 16 vCPUs (AMD EPYC).", "HSE06 single point in VASP (8 atoms): 518 s on 32 vCPUs (AMD EPYC).", "r²SCAN+rVV10 single points with spin in VASP (8 atoms): 1,163 s on 16 vCPUs (AMD EPYC)."]}